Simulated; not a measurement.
{"formula": "GaAlP2S8", "space_group": "P222", "property": "Bader charges", "method": {"name": "r²SCAN+rVV10, with Bader's analysis of the density", "program": "our DFT code", "known_error": "In our tests on over 100 crystals, our DFT code's and VASP's mean charges of an element differed by 0.01 e in the median, and by about 0.3 e at most, in perchlorates, where our DFT code's match a calculation with all the electrons."}, "notes": ["Sites are numbered by element in the order of the structure's list, and are given only where an element's atoms differ by 0.05 e or more.", "A Bader charge is not an oxidation state: in a salt it's usually smaller, and in an alloy it also counts how the atoms share the space.", "Our own script averages the atoms' charges, and gives any maximum of the density on a bond between two like atoms of a non-metal or metalloid to those atoms.", "The remaining notes are on the crystal's structure and ground state.", "The gap in r²SCAN+rVV10 is typically 20 to 30% too narrow, by our tests."], "caution": "The crystal's structure or ground state is in some doubt; see the notes after the results.", "values": {"mean_charges_e": {"Ga": 1.35, "Al": 2.36, "P": 1.47, "S": -0.83}, "charges_of_unlike_sites_e": {"S1": -0.71, "S2": -0.95}, "mean_basin_volumes_Å3": {"Ga": 12.5, "Al": 5.2, "P": 10.7, "S": 32.9}}, "structure": {"cell": {"a": 5.649, "b": 5.728, "c": 9.343}, "sites": [["Ga", "1a", 0, 0, 0], ["Al", "1f", 0.5, 0, 0.5], ["P", "1c", 0, 0.5, 0], ["P", "1d", 0, 0, 0.5], ["S", "4u", 0.2128, 0.2781, 0.1168], ["S", "4u", 0.2252, 0.2051, 0.6199]], "relaxed_in": "r²SCAN+rVV10", "starting_structure": "a calculated one, made by putting other elements into a structure from the Materials Project or the Crystallography Open Database and relaxing it with the learned potential PET-OMat"}, "ground_state": {"method": "r²SCAN+rVV10", "program": "our DFT code", "energy_above_hull_meV_per_atom": 38, "magnetic_order": "none"}, "notes_on_the_results": {"notes": ["The remaining notes are on the crystal's structure and ground state.", "The crystal's relaxation moved far from the starting structure."]}, "run_times": {"this_property": ["Our DFT code, r²SCAN+rVV10 single point with Bader charges (12 atoms, 120 k-points): 33 s on 4 vCPUs (AMD EPYC)."]}}